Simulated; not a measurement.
{"formula": "AgCuCdSiSe4", "space_group": "I-4", "property": "large polarons", "method": {"name": "r²SCAN, by Fröhlich's model and Feynman's solution of it, from the band masses, the Born charges and the vibrations at Γ", "program": "dft", "known_error": "In our tests on six simple semiconductors and halides, the electrons' coupling lay within 20% of the value that follows from measurements in five (listed by Devreese, arXiv:cond-mat/0004497) and was half of it in CuCl (whose measured phonon we took from memory), and holes, edges of d or f bands and compounds of Pb, Bi or Po weren't tested."}, "notes": ["Spin–orbit coupling is left out. Where the edge is made of the p, d or f levels of Se, it can change a mass severalfold, and the other values change with the mass.", "Masses are in electron masses, at the polar phonons' energy from each band edge, and α is the Fröhlich coupling. The model leaves out short-range forces, which can trap a carrier whatever its α.", "Here k is in the reciprocal vectors of the cell that is given.", "The remaining notes are on the crystal's structure and ground state.", "r²SCAN puts Cu's and Ag's filled d levels too high, so such a compound's gap is typically 0.6 to 1.1 eV too narrow, and can close."], "caution": "Some of these results are doubtful; see the notes after them.", "structure": {"cell": {"a": 5.832, "c": 11.269}, "sites": [["Ag", "2a", 0, 0, 0], ["Cu", "2b", 0, 0, 0.5], ["Cd", "2c", 0, 0.5, 0.25], ["Si", "2d", 0, 0.5, 0.75], ["Se", "8g", 0.2054, 0.2622, 0.6265]], "relaxed_in": "r²SCAN", "starting_structure": "a calculated one from the Open Quantum Materials Database"}, "values": {"electron_frohlich_coupling": 0.28, "electron_polaron_binding_meV": 6.4, "electron_polaron_mass_m_e": 0.11, "hole_frohlich_coupling": 0.679, "hole_polaron_binding_meV": 16, "hole_polaron_mass_m_e": 0.81, "mean_longitudinal_polar_phonon_meV": 23}, "ground_state": {"method": "r²SCAN", "program": "dft", "energy_above_hull_meV_per_atom": 12, "magnetic_order": "none"}, "notes_on_the_results": {"notes": ["ε∞ is 8.09 and ε₀ is 11.1, and 1/ε∞ − 1/ε₀, as a mean over directions, is 0.0335. The longitudinal polar modes that screen most lie between 10 and 50 meV. One mean stands for them only roughly.", "Electrons, at Γ: the conductivity mass is 0.11, and α uses ⟨√m⟩² = 0.11. Summed over the polar modes, α is 0.28, and with a mean phonon of 23 meV the length √(ħ/2mω) is 39.4 Å. The polaron is bound by 6.4 meV, and its mass is 0.11.", "Holes, at Γ: the conductivity mass is 0.71, and α uses ⟨√m⟩² = 0.63, over 2 bands. Summed over the polar modes, α is 0.68, and with a mean phonon of 23 meV the length √(ħ/2mω) is 16.3 Å. The polaron is bound by 15.7 meV, and its mass is 0.81. With the band's anisotropy, the coupling is taken to add to the polaron's mass as α = 0.77 would in a round band. By direction and band, the masses run from about 0.12 to 2.9 or more, so one mass stands for them only roughly. Another valley at the zone-boundary point k = (0.5, 0.5, 0), 0.11 eV further from the gap, is left out.", "With so narrow a calculated gap, ε∞ and a light band's mass can be far off, and the polarons' values with them."]}, "run_times": {"this_property": ["r²SCAN DFPT Γ-point phonons, permittivity and Born charges with their ground state (8 atoms, 200 k-points, further k-points of its own for the field's response): 75 s on 16 vCPUs (AMD EPYC).", "r²SCAN single point with band energies, 4 runs (8 atoms, 128 k-points): from 9 s (bands at 5 k-points) to 14 s (bands at 49 k-points) on 4 vCPUs (AMD EPYC), summing to 43 s.", "Together these used 23 vCPU-minutes."]}}